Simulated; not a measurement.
{"formula": "Nb2Ru5B2Sb", "space_group": "P4/mbm", "property": "Mössbauer parameters", "of": {"nucleus": "121Sb"}, "method": {"name": "r²SCAN", "program": "dft", "known_error": "In our tests its isomer shifts missed 16 measured ones by 0.5 mm/s on average, and its quadrupole couplings missed 83 measured ones of various elements, three of them Sb's, by 10% in the median."}, "notes": ["The parameters are for atoms at rest. Velocities are for the γ ray of 37.13 keV. The coupling is eQVzz, for the ground level's tabulated quadrupole moment Q of −543 mb (Stone, IAEA, INDC(NDS)-0833, 2021).", "The isomer shift is against InSb, from the density at the nucleus by a straight line that is fitted to the measured shifts of 16 sites. In our tests that line put InSb itself at +0.47 mm/s, and not at zero. How well it ranks similar crystals hasn't been tested.", "Spin–orbit coupling is left out, which can move the gradients at and beside Sb. In our tests it moved some heavy elements' by next to nothing, and Bi's in Bi₂Se₃ by over half."], "values": {"sites": {"Sb": {"isomer_shift_mm_per_s": 3.81, "quadrupole_coupling_mm_per_s": -6.47, "Vzz_1e21_V_per_m2": 14.7, "asymmetry": 0, "Vzz_axis": "along c"}}}, "structure": {"cell": {"a": 9.452, "c": 2.986}, "sites": [["Nb", "4g", 0.1756, 0.6756, 0], ["Ru", "2c", 0, 0.5, 0.5], ["Ru", "8j", 0.0703, 0.2199, 0.5], ["B", "4g", 0.3788, 0.8788, 0], ["Sb", "2a", 0, 0, 0]], "relaxed_in": "r²SCAN", "starting_structure": "a guess, made by putting other elements into another crystal's structure, and relaxing or resizing it with learned potentials"}, "ground_state": {"method": "r²SCAN", "program": "dft", "energy_above_hull_meV_per_atom": 0, "magnetic_order": "none"}, "notes_on_the_results": {"notes": ["By Löwdin's projections, Sb's valence shell holds 1.35 s and 3.24 p electrons, of which the p orbital along the axis of Vzz holds 0.96 electrons, and the two across it 1.14 each on average. These counts move charge from anions to cations, so they compare only between sites with like neighbours, and to about 0.03 electron. In our tests an imbalance of under 0.2 electron followed the gradient poorly. In a few test crystals an s electron was worth about −19 mm/s of shift, and a p electron +1."]}, "run_times": {"this_property": ["r²SCAN single point with electric field gradients, 2 runs (20 atoms): 18 s (700 k-points) and 19 s (324 k-points) on 16 vCPUs.", "r²SCAN single point (20 atoms, 324 k-points): 18 s on 16 vCPUs (AMD EPYC).", "Together these used 15 vCPU-minutes."]}}